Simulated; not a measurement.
{"formula": "Pt2Sc2O7", "space_group": "Fd-3m", "property": "spin–orbit splittings at the band edges", "method": {"name": "r²SCAN with spin–orbit coupling", "program": "dft", "known_error": "In our tests on 11 semiconductors with no atom heavier than tellurium, r²SCAN's split-off energies were typically 5% under the measured ones (in Carrier and Wei, arXiv:cond-mat/0403409), while its gaps are usually too narrow, and its spin splittings have had only one test against measurement (Sakano et al., arXiv:1205.3005)."}, "notes": ["The bands, and so the gap, were made self-consistent with spin–orbit coupling, with no atom moved.", "The crystal has an inversion, which with time reversal keeps every level twofold, so no band's spins are split.", "Coordinates of k are in the reciprocal axes of the conventional cell.", "The remaining notes are on the crystal's structure and ground state.", "In our tests on compounds of Rh, Ir, Pd, Pt or Au with oxygen or a halogen, the gap in r²SCAN was typically 30 to 50% narrower than HSE06's, which may itself be too wide."], "values": {"r²SCAN_gap_without_the_coupling_eV": 2.18, "r²SCAN_gap_with_the_coupling_eV": 2.12, "valence_top_at": "near k = (1, 0.08, 0)", "conduction_bottom_at": "Γ", "valence_spin_splitting_meV": 0, "valence_spin_splitting_coefficient_α_eV_Å": 0, "conduction_spin_splitting_meV": 0, "conduction_spin_splitting_coefficient_α_eV_Å": 0}, "structure": {"origin_choice": 2, "cell": {"a": 9.86}, "sites": [["Pt", "16c", 0, 0, 0], ["Sc", "16d", 0.5, 0.5, 0.5], ["O", "8b", 0.375, 0.375, 0.375], ["O", "48f", 0.3486, 0.125, 0.125]], "relaxed_in": "r²SCAN", "starting_structure": "a calculated one from the Materials Project"}, "ground_state": {"method": "r²SCAN", "program": "dft", "energy_above_hull_meV_per_atom": 0, "magnetic_order": "none"}, "notes_on_the_results": {"notes": ["Without the coupling, neither edge is a threefold level that lies clear of the other bands, so no split-off energy is given."]}, "run_times": {"this_property": ["r²SCAN+SOC single point with band energies (22 atoms, 4×4×4 k-mesh, with a search for the band edges over many further k-points): 12 s on 16 vCPUs (AMD EPYC)."]}}